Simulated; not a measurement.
{"formula": "HgBiSb", "space_group": "P2_1/m", "property": "relaxed structure and formation energy", "method": {"name": "r²SCAN+rVV10", "program": "dft", "known_error": "On compounds with a large volume per atom in our tests, it missed measured formation enthalpies by 0.06 eV per atom and volumes by 1.7% on average. Its competing phases and elements may have used one too. Put on one zero, their energies agreed within 0.13 meV per atom in nine of ten, but about one magnetic run in fifty ended in another state."}, "notes": ["A learned potential took the relaxation's first steps, and DFT finished it. No distortion of lower symmetry was looked for, except any that an order of spins or orbitals brings, so the crystal may be unstable against one.", "The hull is built from a list of measured and predicted phases of these elements, in the same method. Most of those were relaxed by a learned potential and then loosely by DFT, which in a few left the potential's cell as it was.", "Without spin–orbit coupling, which lowers free atoms of Tl, Pb, Bi and Po, the cohesive energy is too high.", "The states at the Fermi level are averaged over about 0.1 eV.", "Our list of phases has no other structure of this formula, so none was compared."], "values": {"formation_energy_eV_per_atom": 0.099, "energy_above_hull_meV_per_atom": null, "cohesive_energy_eV_per_atom": 1.93, "band_gap_eV": 0.0, "states_at_fermi_level_per_eV_per_atom": 0.19, "unenhanced_sommerfeld_coefficient_mJ_per_K2_per_mol_of_atoms": 0.45, "density_g_per_cm3": 8.71, "volume_Å3_per_atom": 33.76, "magnetic_order": "none", "formation_energy_with_spin_orbit_eV_per_atom": 0.126, "band_gap_with_spin_orbit_eV": 0.0, "states_at_fermi_level_with_spin_orbit_per_eV_per_atom": 0.23, "dimensions_of_bonding": 3, "is_polar": false, "nearest_neighbours_Å": {"Sb–Sb": 2.89, "Bi–Sb": 2.96, "Hg–Sb": 3.41}, "neighbours": {"Hg": "3 Sb (2 at 3.41 and 1 at 3.42 Å) and 3 Bi (2 at 3.48 and 1 at 3.57 Å)", "Bi": "1 Sb at 2.96 Å, 2 Bi at 3.04 Å and 3 Hg (2 at 3.48 and 1 at 3.57 Å)", "Sb": "2 Sb at 2.89 Å, 1 Bi at 2.96 Å and 3 Hg (2 at 3.41 and 1 at 3.42 Å)"}, "shortest_distances_of_other_pairs_Å": {"Hg–Hg": 3.88}, "lowest_mixture_of_other_formulas": null, "energy_above_that_mixture_meV_per_atom": null}, "structure": {"cell": {"a": 7.091, "b": 4.199, "c": 7.28, "beta": 110.83}, "sites": [["Hg", "2e", 0.0026, 0.25, 0.2771], ["Bi", "2e", 0.3626, 0.25, 0.0363], ["Sb", "2e", 0.6192, 0.25, 0.4587]], "relaxed_in": "r²SCAN+rVV10", "before_relaxation": {"source": "a calculated one from the Alexandria database", "space_group": "P2_1/m", "cell": {"a": 7.385, "b": 4.299, "c": 7.413, "beta": 110.44}, "sites": [["Hg", "2e", 0.0022, 0.25, 0.2712], ["Bi", "2e", 0.3703, 0.25, 0.0388], ["Sb", "2e", 0.6137, 0.25, 0.4579]]}}, "notes_on_the_results": {"notes": ["The values with spin–orbit coupling rest on a further run, with no atom moved. All the others leave it out. In our tests on four compounds of Pb, formation energies lay 0.12 eV per atom below measured enthalpies on average without the coupling, and 0.03 below with it. The coupling's change in the states at the Fermi level is only rough, above all near a band's edge, since its tetrahedra aren't corrected for the bands' curvature.", "The formation energy is relative to solid Hg, rhombohedral Bi and rhombohedral Sb.", "No lower state came from starting with parallel spins.", "Its electrons could fill whole bands, but these overlap the next by at least 1.33 eV."]}, "run_times": {"relaxation_and_ground_state": ["The learned potential PET-MAD, first guess at the structure, which DFT may not use (6 atoms): 14 s on 4 vCPUs (Intel Xeon).", "r²SCAN+rVV10 single point, 2 runs (6 atoms): 12 s (168 k-points, light settings) and 14 s (48 k-points, spin-polarised) on 4 vCPUs (AMD EPYC).", "r²SCAN+rVV10 single point, 2 runs (6 atoms, 168 k-points, spin-polarised, light settings): 9 to 10 s each on 16 vCPUs.", "r²SCAN+rVV10 relaxation, 3 runs (6 atoms): from 18 s (168 k-points, 10 steps) to 31 s (432 k-points, 9 steps) on 16 vCPUs (AMD EPYC), summing to 69 s.", "r²SCAN+rVV10 single point with band energies (6 atoms, 240 k-points, bands at 324 k-points): 12 s on 16 vCPUs (AMD EPYC).", "r²SCAN+rVV10 single point with density of states (6 atoms, 96 k-points, 768-point k-mesh for the density of states): 11 s on 16 vCPUs (AMD EPYC).", "r²SCAN+rVV10+SOC single point with density of states (6 atoms, 96 k-points, 768-point k-mesh for the density of states): 41 s on 16 vCPUs (Intel Xeon).", "Together these used 43 vCPU-minutes."]}}